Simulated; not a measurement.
{"step": "CH3NCH2* → CH3NCH* + H*", "face": "Pt(111)", "about": "Part of a network of reactions for the thermal atomic layer deposition of Pt on itself. The slab was cut from the crystal at rev-vdW-DF2's lattice (a = 3.954 Å), and is 6.8 Å thick, with its lowest 50% of atoms held. In rev-vdW-DF2's tests of this slab with Cl, CO and an adatom, a finer k-mesh than the energies' moved an energy of adsorption by up to 0.02 eV (1.5%), a wider cell (where the site was the same) by 0.03 eV (1.7%), and more held layers by 0.04 eV (2.7%), where the percentages are of those energies' mean size.", "method": "Plane-wave PAW DFT in our DFT code. rev-vdW-DF2 made the structures and vibrations, from starts that learned potentials proposed, and r²SCAN+rVV10, optB88-vdW and RPBE are single points on those structures. optB88-vdW is close kin to rev-vdW-DF2, so their agreement shows little, and RPBE has no dispersion, so it binds large fragments too weakly. A star marks what is adsorbed. Each fragment is alone in its cell on a clean face, where a film that grows is crowded and rough. Energies are electronic, with no zero-point energy unless they say so. The slab is Pt76, with its lowest 38 atoms held, in a cell of 1.29 nm² by 25 Å, with a dipole correction. Its k-mesh is 2×2 shifted for structures and 3×3 shifted for energies, which are extrapolated from a Gaussian smearing of 0.2 eV. Each energy had a search for lower electronic states. rev-vdW-DF2's also tested for a magnet, and the other methods have spin only where it found one. Wavenumbers are with the slab held still, so by the reduced mass the stretch of a bond to one of its atoms is too low, by up to about half where that atom is much the lighter. Reactants and products are each at their lowest found, and apart, from runs that aren't among those timed here. Free molecules and solids were relaxed in rev-vdW-DF2 too, in cells and meshes of their own, and each method has one cutoff for them and the slab. Atoms count as bonded within 1.22 times the sum of their covalent radii plus 0.1 Å, and hollows of different stacking aren't told apart.", "search": "The learned potential PET-MAD began 18 scans and 40 guesses with the bonds half made, and refined the lowest, which it also tried at 24 other places. Another learned potential climbed from 32 copies of the lowest tops. DFT tried 4 of the lowest paths, and a lower one may exist. Moves between sites and conformers are taken to be faster than the step. One calculator jumped between all these structures, which is the likely cause of any warning on its trajectory's energy.", "known_errors": ["Against 15 barriers of small molecules on Ru, Rh, Ir and NiAl, derived from measurements (three are those of functionals that match molecular beams, one of them RPBE), the mean absolute error was 0.41 eV (46% of the mean size) in rev-vdW-DF2, 0.50 (55%) in r²SCAN+rVV10, 0.35 (39%) in optB88-vdW and 0.16 (18%) in RPBE. On average rev-vdW-DF2 put the 7 from the gas 0.56 eV (77%) too low, the 5 splittings on the surface 0.29 eV (31%) too low and the 3 recombinations 0.28 eV (22%) too high. In rev-vdW-DF2, 29 differences between them of over 0.2 eV (0.87 on average) were 58% off, and 86% had the right sign. So rev-vdW-DF2 missed our pass mark (0.2 eV and 25%, with differences under 50% off and 85% right in sign). RPBE met it. Trends between faces are barely tested. No measured case had a halogen, a precursor or a large ligand, or was on Mo or a silicide.", "A random 162 steps were searched again on PET-MAD alone, about three times as hard and from another seed. In rev-vdW-DF2 its top was over 0.1 eV lower (about 14% of a typical barrier) in 24, and that much higher in 11. Only 10 of the lower ones were converged saddles that lead to the products, and those were at most 0.5 eV lower.", "As a test of the program alone, VASP made r²SCAN+rVV10 single points on the same structures for 1099 steps of smaller fragments without spin. Its barriers differed from our DFT code's by a mean 0.004 eV (0.6% of their mean size), and by at most 0.03."], "outcome": "The top is a saddle that was converged on DFT's forces, with a negative curvature along its mode. DFT relaxations from its two sides gave the structures before and after it. Those could stop at 0.05 eV/Å, so either may be a shelf and no true minimum.", "top_above_the_reactants_eV": {"rev-vdW-DF2": 0.63, "r²SCAN+rVV10": 0.7, "optB88-vdW": 0.65, "RPBE": 0.53, "range": "0.17 eV, 27% of their mean size (0.07 eV without RPBE)"}, "top_above_the_free_molecule_eV": {"rev-vdW-DF2": -1.0, "r²SCAN+rVV10": -1.29, "optB88-vdW": -0.9, "RPBE": 0.07, "range": "1.36 eV, 167% of their mean size (0.39 eV without RPBE)", "signs": "differ, but only by RPBE's"}, "reaction_energy_eV": {"rev-vdW-DF2": -0.29, "r²SCAN+rVV10": -0.33, "optB88-vdW": -0.25, "RPBE": -0.4, "range": "0.15 eV, 47% of their mean size (0.08 eV without RPBE)", "signs": "agree"}, "rates": {"about": "By transition-state theory, at kT/h over the highest in free energy of the top and the two sides, with no tunnelling, diffusion or count of equivalent paths. Where two fragments meet, a constant is per site, and is to be multiplied by both coverages. The adsorbate's atoms vibrate harmonically on a rigid slab, with imaginary modes and those under 50 cm⁻¹ raised to that, which understates the entropy of what is loosely bound.", "°C": [200, 300, 400], "forward": {"rev-vdW-DF2_zero_point_change_to_the_top_eV": -0.17, "rev-vdW-DF2_prefactor_over_the_top_at_300_°C_per_s": "2.6e+13", "log10_rate_constant_per_s": {"rev-vdW-DF2": [8.4, 9.3, 10.0], "r²SCAN+rVV10": [7.7, 8.7, 9.5], "optB88-vdW": [8.2, 9.2, 9.9], "RPBE": [9.4, 10.2, 10.8], "range": [1.7, 1.5, 1.3], "range_without_RPBE": [0.7, 0.6, 0.5]}}, "backward": {"rev-vdW-DF2_zero_point_change_to_the_top_eV": -0.01, "rev-vdW-DF2_prefactor_over_the_top_at_300_°C_per_s": "4.7e+12", "log10_rate_constant_per_s": {"rev-vdW-DF2": [2.9, 4.6, 5.8], "r²SCAN+rVV10": [1.7, 3.7, 5.0], "optB88-vdW": [3.1, 4.8, 6.0], "RPBE": [2.7, 4.5, 5.7], "range": [1.4, 1.1, 1.0], "range_without_RPBE": [1.4, 1.1, 1.0]}}, "from_the_gas": {"about": "Of an ideal gas that is trapped at every collision, and then either leaves or takes this step, on 15 sites a nm².", "collisions_per_site_and_s_at_10_Pa": [12000.0, 11000.0, 10000.0], "log10_chance_per_collision": {"rev-vdW-DF2": [0.0, 0.0, 0.0], "r²SCAN+rVV10": [0.0, 0.0, 0.0], "optB88-vdW": [0.0, 0.0, 0.0], "RPBE": [-4.9, -4.8, -4.7], "range": [4.9, 4.8, 4.7], "range_without_RPBE": [0.0, 0.0, 0.0]}}}, "in_rev-vdW-DF2": {"apart": {"CH3NCH2*": "C to 1 Pt; N to 2 Pt", "CH3NCH*": "C to 1 Pt; N to 1 Pt", "H*": "H to 3 Pt"}, "along_the_path": {"before": {"eV_against_the_top_on_the_structures_mesh": -0.18, "parting_C1–H2_Å": 1.1, "bonded": "C to 1 Pt; N to 1 Pt"}, "top": {"eV_against_the_top_on_the_structures_mesh": 0.0, "parting_C1–H2_Å": 1.3, "bonded": "C to 1 Pt; H to 1 Pt; N to 1 Pt"}, "after": {"eV_against_the_top_on_the_structures_mesh": -0.81, "parting_C1–H2_Å": 2.91, "bonded": "C to 1 Pt; H to 1 Pt; N to 1 Pt"}}, "at_the_top": {"bonds_to_the_slab_Å": {"C1–Pt(s)": [2.08], "H2–Pt(s)": [1.79], "N4–Pt(s)": [2.0]}, "own_bonds_Å": {"C1–H2": 1.3, "C1–H3": 1.1, "C1–N4": 1.34, "N4–C5": 1.45, "C5–H6": 1.1, "C5–H7": 1.1, "C5–H8": 1.1}, "bader_charge_e": 0.03, "bader_charges_e": {"C1": 0.43, "H2": 0.04, "H3": 0.08, "N4": -1.0, "C5": 0.35, "H6": 0.05, "H7": 0.03, "H8": 0.05}, "work_function_eV": {"clean": 5.95, "with_it": 5.07}, "d_band_centre_of_the_bonded_atoms_when_clean_eV": -2.18, "largest_move_of_a_slab_atom_Å": 0.18, "wavenumbers_cm-1": "269i 108 138 147 253 281 328 436 632 871 958 1021 1073 1079 1159 1263 1380 1399 1425 1474 2917 2955 2977 3007", "structure_Å": "C1 0.00 0.00 1.92; H2 1.24 0.24 1.61; H3 0.03 -0.60 2.84; N4 -0.64 1.17 1.95; C5 -1.26 1.75 3.13; H6 -2.34 1.86 2.96; H7 -1.08 1.10 4.00; H8 -0.83 2.75 3.31; Pt(s) -0.38 -1.01 0.14; Pt(s) 1.95 0.63 0.02; Pt(s) -0.82 1.90 0.09"}}, "notes": ["No barrier was sought between the gas and its adsorbed state."], "run_times": ["a search for a fragment's poses with the learned potential PET-MAD (84 atoms): 636 s on 16 vCPUs (Intel Xeon).", "a search for a step's saddles with the learned potential PET-MAD (84 atoms): 961 s on 16 vCPUs (Intel Xeon).", "rev-vdW-DF2 search for a saddle and its ends in our DFT code, with the learned potential PET-MAD choosing the steps, 2 runs (84 atoms): 625 to 1,629 s each on 16 vCPUs (AMD EPYC).", "rev-vdW-DF2 relaxation of a slab in our DFT code (76 atoms): 85 s on 16 vCPUs (Intel Xeon).", "rev-vdW-DF2 single point on a slab in our DFT code, with a search for lower electronic states, 3 runs (76 to 84 atoms): 26 to 519 s each on 16 vCPUs (AMD EPYC).", "r²SCAN+rVV10 single point on a slab in our DFT code, with a search for lower electronic states, 2 runs (76 to 84 atoms): 201 to 422 s each on 16 vCPUs (AMD EPYC, Intel Xeon).", "optB88-vdW single point on a slab in our DFT code, with a search for lower electronic states, 2 runs (76 to 84 atoms): 98 to 106 s each on 16 vCPUs (AMD EPYC).", "RPBE single point on a slab in our DFT code, with a search for lower electronic states, 2 runs (76 to 84 atoms): 64 to 88 s each on 16 vCPUs (AMD EPYC, Intel Xeon).", "searches for saddles and their ends with a learned potential, and not DFT (84 atoms): 23 s on one shared H100.", "rev-vdW-DF2 force constants of an adsorbate by finite differences in our DFT code, 2 runs (84 atoms): 691 to 726 s each on 16 vCPUs (AMD EPYC, Intel Xeon)."]}